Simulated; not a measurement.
{"formula": "K2TlInCl6", "space_group": "R3", "property": "Bader charges", "method": {"name": "r²SCAN+rVV10, with Bader's analysis of the density", "program": "our DFT code", "known_error": "In our tests on over 100 crystals, our DFT code's and VASP's mean charges of an element differed by 0.01 e in the median, and by about 0.3 e at most, in perchlorates, where our DFT code's match a calculation with all the electrons."}, "notes": ["A Bader charge is not an oxidation state: in a salt it's usually smaller, and in an alloy it also counts how the atoms share the space.", "Our own script averages the atoms' charges, and gives any maximum of the density on a bond between two like atoms of a non-metal or metalloid to those atoms.", "The values leave out spin–orbit coupling.", "The remaining notes are on the crystal's structure and ground state.", "Without spin–orbit coupling, the gap in r²SCAN+rVV10 of a halide of Tl or Pb is typically about 10% too narrow."], "values": {"mean_charges_e": {"K": 0.88, "Tl": 0.75, "In": 1.75, "Cl": -0.71}, "mean_basin_volumes_Å3": {"K": 22.1, "Tl": 31.2, "In": 13.6, "Cl": 34.9}}, "structure": {"cell": {"a": 7.591, "c": 18.61}, "sites": [["K", "3a", 0, 0, 0], ["K", "3a", 0, 0, 0.4876], ["Tl", "3a", 0, 0, 0.2133], ["In", "3a", 0, 0, 0.7047], ["Cl", "9b", 0.035, 0.4139, 0.4451], ["Cl", "9b", 0.0807, 0.6939, 0.2888]], "relaxed_in": "r²SCAN+rVV10", "starting_structure": "a calculated one from the Alexandria database"}, "ground_state": {"method": "r²SCAN+rVV10", "program": "our DFT code", "energy_above_hull_meV_per_atom": 48, "magnetic_order": "none"}, "notes_on_the_results": {"notes": ["The basins leave out 4% of the cell, where the density is under 0.001 electrons per bohr³."]}, "run_times": {"this_property": ["Our DFT code, r²SCAN+rVV10 single point with Bader charges (10 atoms, 5×5×5 k-mesh): 14 s on 4 vCPUs (AMD EPYC)."]}}